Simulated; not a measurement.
{"formula": "Ca3NiZn", "space_group": "C2/m", "property": "Bader charges", "method": {"name": "r²SCAN, with Bader's analysis of the density", "program": "our DFT code", "known_error": "In our tests on over 100 crystals, our DFT code's and VASP's mean charges of an element differed by 0.01 e in the median, and by about 0.3 e at most, in perchlorates, where our DFT code's match a calculation with all the electrons."}, "notes": ["Sites are numbered by element in the order of the structure's list, and are given only where an element's atoms differ by 0.05 e or more.", "A Bader charge is not an oxidation state: in a salt it's usually smaller, and in an alloy it also counts how the atoms share the space.", "Our own script averages the atoms' charges, and gives any maximum of the density on a bond between two like atoms of a non-metal or metalloid to those atoms.", "Electrons between the atoms, as in an electride, count as an atom's unless the density has a maximum there."], "values": {"mean_charges_e": {"Ca": 1.21, "Ni": -2.01, "Zn": -1.63}, "charges_of_unlike_sites_e": {"Ca1": 1.14, "Ca2": 1.26, "Ca3": 1.25}, "mean_basin_volumes_Å3": {"Ca": 17.6, "Ni": 37.7, "Zn": 42.0}}, "structure": {"cell": {"a": 10.259, "b": 6.441, "c": 8.946, "beta": 116.37}, "sites": [["Ca", "4i", 0.0242, 0, 0.2323], ["Ca", "4i", 0.2914, 0, 0.6722], ["Ca", "4i", 0.3113, 0, 0.1299], ["Ni", "4g", 0, 0.3227, 0], ["Zn", "4h", 0, 0.3077, 0.5]], "relaxed_in": "r²SCAN", "starting_structure": "a calculated one from the Alexandria database"}, "ground_state": {"method": "r²SCAN", "program": "our DFT code", "energy_above_hull_meV_per_atom": 61, "magnetic_order": "none"}, "run_times": {"this_property": ["Our DFT code, r²SCAN single point with Bader charges (10 atoms, 320 k-points): 21 s on 16 vCPUs (AMD EPYC)."]}}